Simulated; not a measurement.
{"material": "amorphous SiO₂/largely crystalline HfO₂ with an oxide layer of 75% Nb and 25% La", "family": "dipole layers between amorphous silica and largely crystalline hafnia", "design": {"dopant": "Nb", "codopant": "La", "share": 25}, "added_cations_1e14_per_cm2": {"La": 1.81, "Nb": 5.44}, "method": "Learned potentials made this structure. NEP89 quenched the two films, and PET-MAD relaxed them, and then, with every mass set to 25 u, melted the middle of the stack at 5000 K, held it at 3200 K for 4.5 ps, cooled it to 1400 K in 9 ps and then to 100 K, and relaxed it. r²SCAN at 500 eV (PAW, Γ point, dipole correction) then relaxed it for up to 12 steps, towards 0.12 eV/Å. Atoms tagged 0 stayed where the potentials put them, and those tagged 2 moved as one body. The undoped stacks' and crystalline oxides' values were calculated beforehand in the DFT code, with the same PAW files. A threshold shift is the vacuum step of a blank, which is the same stack with a layer of HfO₂, less this stack's.", "check_against_measurements": "This method missed its check: for six elements, differences between mean shifts were 0.32 V off, where 0.25 was allowed and predicting no change gives 0.44. That supports a large change's direction, and not its size. The other quantities are unchecked. No measured shift was compared for Nb.", "limits": "There is no silicon channel, gate metal or fixed charge, and the layer was put at the interface by hand. The potentials have no explicit long-range electrostatics. PET-MAD's energies favour large dipoles more than r²SCAN's do, so it probably exaggerates differences between layers. The slab's free faces can set its gap. The melt's height is fixed by an assumed volume for each oxide, which the added thickness mostly repeats.", "note": "This is one small glass. Its step scatters from glass to glass by 0.6 to 1.2 V, depending on the layer, so only the mean of many is a prediction. A state's shares are as the DFT code divides it among the atoms, and another division would give other shares.", "zero_of_the_shifts": "The blank only adds HfO₂ to HfO₂, which should shift nothing, yet its vacuum step lies 0.26 ± 0.05 V from that of the stack with no layer, for an unknown cause. So the zero of these shifts is unsure by about that much, and those from the blank were mostly more negative than the measured ones. This layer's mean shift is negative from the blank and positive from the stack with no layer, so the calculation doesn't show which way it moves a threshold.", "threshold_shift_of_all_cells_V": {"mean": -0.256, "standard_error": 0.071, "cells": 127, "mean_from_the_stack_with_no_layer": 0.009}, "r2SCAN": {"vacuum_step_hafnia_less_silica_eV": -2.275, "slab_gap_eV": 2.292, "highest_filled_state_shares": {"O": 0.95, "Si": 0.04, "Hf": 0.0, "Nb": 0.0, "La": 0.02}, "lowest_empty_state_shares": {"O": 0.32, "Si": 0.0, "Hf": 0.06, "Nb": 0.62, "La": 0.0}, "threshold_shift_V": 0.649, "largest_force_left_eV_per_angstrom": 0.089, "dopants": {"La": {"effective_coordination_number": 3.86, "oxygen_bond_angstrom": 2.314, "share_of_its_oxygens_on_Si": 0.73, "share_of_its_oxygens_on_Hf": 0.18}, "Nb": {"effective_coordination_number": 4.92, "oxygen_bond_angstrom": 1.94, "share_of_its_oxygens_on_Si": 0.32, "share_of_its_oxygens_on_Hf": 0.5}}, "Si_O_Si_bridges": 40, "oxygens_on_one_Si": 16, "O_O_bonds": 0}, "structure_from_the_learned_potentials": {"cell_angstrom": [10.5, 10.5, 30.0], "elements": "O O O Si O Si Si Si O O O O O O Si O Si Si O O O O O O Si O Si O O Si Si Si O Si O O O Si Si O O O O O O O O Si O O O Si O Si O O O O O O Si O Si O Si O Si O Si O Si O O O O O O O Hf O O O O O O Hf Hf Hf O Hf O Hf O O Hf O O O O O O O O O O Hf O O Hf O O O O Hf O Hf Hf O O O O Hf O Hf O O Hf O O O Hf Hf O O Hf Hf Hf Hf O Hf Hf O O Hf O Nb O Nb O O O La O Nb Nb O O Nb O O Nb O O O O O La O O O", "tags": "10100011111111100111100011000101010111110011101110101110000000100111000011211211212212221111122212121121122211221111222221211221111121222221222111111111111111111111111111", "positions_angstrom": [[6.305, 7.64, 11.643], [4.009, 0.845, 5.891], [10.433, 9.081, 12.85], [4.506, 9.771, 6.006], [3.148, 3.468, 6.358], [2.521, 4.906, 6.955], [3.327, 5.044, 9.919], [9.309, 2.939, 9.339], [6.307, 8.572, 16.54], [9.679, 5.627, 10.835], [8.352, 3.251, 10.579], [4.178, 9.621, 15.247], [1.828, 5.328, 10.428], [8.201, 4.547, 12.764], [5.292, 8.417, 15.305], [4.399, 2.02, 8.251], [7.486, 9.611, 6.197], [3.868, 2.008, 9.897], [6.025, 9.577, 18.999], [2.41, 1.192, 10.38], [5.998, 8.713, 13.852], [7.993, 0.663, 6.056], [10.472, 0.589, 6.441], [8.596, 8.468, 5.783], [4.813, 5.236, 15.735], [7.08, 5.535, 10.416], [9.773, 7.464, 6.339], [3.448, 8.718, 5.295], [9.188, 4.302, 8.468], [7.244, 8.135, 12.944], [3.411, 1.947, 6.954], [8.301, 4.768, 11.196], [0.634, 7.739, 5.45], [0.924, 1.651, 10.965], [2.069, 1.305, 7.612], [10.219, 0.557, 11.301], [3.776, 0.358, 17.603], [9.42, 9.71, 11.716], [0.65, 6.254, 10.952], [8.027, 2.496, 15.569], [2.666, 6.396, 6.247], [0.243, 10.16, 8.836], [9.179, 8.85, 10.346], [3.59, 3.531, 10.298], [4.851, 6.843, 15.417], [9.349, 5.873, 6.266], [5.719, 9.754, 9.934], [1.042, 2.247, 13.987], [0.872, 7.683, 10.162], [8.902, 1.745, 8.334], [4.913, 1.478, 10.962], [9.834, 4.478, 6.98], [4.434, 5.989, 10.638], [9.044, 1.187, 15.577], [0.318, 2.648, 9.845], [1.863, 9.152, 7.135], [10.144, 7.732, 7.916], [6.03, 9.548, 5.424], [9.42, 3.087, 6.175], [0.948, 4.583, 7.129], [9.185, 1.55, 6.734], [3.348, 5.159, 8.312], [5.91, 6.646, 10.38], [7.209, 9.273, 7.76], [2.166, 7.961, 6.021], [7.95, 9.556, 12.415], [10.365, 8.61, 9.262], [5.044, 4.515, 17.228], [1.078, 0.036, 7.496], [4.611, 9.432, 7.604], [5.838, 8.989, 8.558], [5.655, 7.423, 8.947], [8.28, 6.446, 18.815], [7.776, 4.365, 17.292], [1.641, 4.407, 24.653], [1.436, 7.713, 15.309], [8.297, 7.884, 20.797], [4.08, 0.898, 24.703], [7.558, 9.938, 17.194], [5.771, 4.377, 21.01], [1.676, 2.661, 22.696], [8.492, 0.887, 20.763], [1.64, 0.907, 24.649], [6.893, 7.902, 24.654], [10.497, 4.627, 16.93], [5.518, 4.402, 23.18], [0.27, 4.404, 23.177], [8.186, 6.15, 24.277], [0.516, 4.385, 21.121], [7.262, 2.73, 20.565], [5.309, 6.271, 19.238], [1.671, 6.042, 20.601], [0.476, 2.759, 19.048], [4.083, 4.4, 24.704], [5.517, 0.9, 23.181], [9.331, 0.903, 24.705], [1.605, 10.257, 16.263], [1.678, 9.652, 22.695], [2.987, 8.099, 17.86], [9.334, 4.402, 24.703], [10.051, 8.038, 17.389], [0.778, 9.642, 18.923], [9.649, 2.655, 22.887], [3.267, 4.86, 15.416], [8.621, 9.585, 18.96], [8.184, 9.65, 24.279], [9.654, 9.655, 22.89], [4.401, 2.65, 22.89], [7.277, 9.687, 20.642], [3.509, 2.38, 19.631], [6.928, 6.153, 22.694], [9.652, 6.153, 22.884], [2.405, 1.392, 14.293], [4.389, 4.352, 19.241], [3.675, 10.031, 20.056], [9.366, 4.416, 18.618], [8.183, 2.652, 24.28], [4.403, 9.649, 22.887], [6.929, 9.647, 22.696], [6.892, 4.404, 24.65], [1.642, 7.901, 24.647], [1.861, 9.508, 20.602], [1.679, 6.149, 22.691], [4.897, 0.967, 19.069], [2.846, 8.726, 12.742], [4.403, 6.15, 22.887], [0.267, 0.906, 23.18], [5.915, 0.963, 20.948], [6.548, 1.108, 17.473], [5.762, 8.003, 21.056], [9.88, 1.011, 19.178], [1.775, 2.838, 20.572], [9.334, 7.9, 24.7], [0.854, 0.899, 20.913], [0.27, 7.901, 23.175], [5.521, 7.9, 23.18], [2.934, 6.149, 24.276], [2.933, 2.652, 24.278], [4.083, 7.899, 24.704], [6.967, 6.18, 20.528], [2.934, 9.649, 24.278], [6.926, 2.651, 22.697], [6.89, 0.901, 24.65], [4.484, 8.162, 19.323], [2.949, 7.645, 20.536], [1.364, 8.057, 13.453], [10.225, 1.39, 14.5], [9.622, 7.715, 19.262], [2.321, 2.413, 16.745], [0.435, 7.918, 20.974], [8.147, 7.12, 13.74], [8.599, 5.064, 14.805], [0.228, 6.106, 19.186], [1.4, 8.686, 17.034], [1.846, 4.131, 16.54], [0.934, 3.676, 14.72], [4.921, 2.074, 15.77], [6.507, 3.053, 16.759], [8.53, 2.555, 18.968], [8.25, 4.541, 20.492], [3.486, 0.892, 15.843], [0.944, 6.47, 12.561], [9.47, 0.853, 17.152], [6.143, 4.471, 15.137], [8.151, 10.358, 15.34], [3.031, 4.592, 20.77], [4.799, 10.006, 11.863], [5.911, 2.906, 18.898], [1.059, 2.428, 12.375], [2.599, 4.842, 18.212]]}, "structure_after_r2SCAN": {"cell_angstrom": [10.5, 10.5, 30.0], "elements": "O O O Si O Si Si Si O O O O O O Si O Si Si O O O O O O Si O Si O O Si Si Si O Si O O O Si Si O O O O O O O O Si O O O Si O Si O O O O O O Si O Si O Si O Si O Si O Si O O O O O O O Hf O O O O O O Hf Hf Hf O Hf O Hf O O Hf O O O O O O O O O O Hf O O Hf O O O O Hf O Hf Hf O O O O Hf O Hf O O Hf O O O Hf Hf O O Hf Hf Hf Hf O Hf Hf O O Hf O Nb O Nb O O O La O Nb Nb O O Nb O O Nb O O O O O La O O O", "tags": "10100011111111100111100011000101010111110011101110101110000000100111000011211211212212221111122212121121122211221111222221211221111121222221222111111111111111111111111111", "positions_angstrom": [[6.332, 7.712, 11.631], [4.009, 0.845, 5.891], [10.429, 9.285, 12.789], [4.506, 9.771, 6.006], [3.148, 3.468, 6.358], [2.521, 4.906, 6.955], [3.344, 5.106, 9.925], [9.332, 2.946, 9.318], [6.209, 9.239, 16.447], [9.715, 5.712, 10.749], [8.448, 3.291, 10.608], [4.242, 10.269, 14.964], [1.872, 5.424, 10.481], [8.26, 4.741, 12.714], [5.27, 9.001, 15.164], [4.399, 2.02, 8.251], [7.486, 9.611, 6.197], [3.902, 2.09, 9.877], [5.954, 10.353, 18.824], [2.458, 1.27, 10.424], [6.043, 9.052, 13.732], [7.993, 0.663, 6.056], [10.472, 0.589, 6.441], [8.596, 8.468, 5.783], [4.744, 5.855, 15.52], [7.108, 5.58, 10.374], [9.773, 7.464, 6.339], [3.448, 8.718, 5.295], [9.188, 4.302, 8.468], [7.258, 8.392, 12.83], [3.411, 1.947, 6.954], [8.353, 4.845, 11.14], [0.634, 7.739, 5.45], [0.96, 1.812, 10.89], [2.069, 1.305, 7.612], [10.254, 0.727, 11.236], [3.775, 0.966, 17.391], [9.433, 9.889, 11.628], [0.671, 6.342, 10.959], [7.999, 3.153, 15.408], [2.666, 6.396, 6.247], [0.243, 10.16, 8.836], [9.195, 8.915, 10.336], [3.571, 3.588, 10.302], [4.727, 7.473, 15.335], [9.349, 5.873, 6.266], [5.687, 9.766, 9.925], [0.977, 2.78, 13.803], [0.908, 7.759, 10.16], [8.902, 1.745, 8.334], [4.998, 1.611, 10.91], [9.834, 4.478, 6.98], [4.467, 6.022, 10.659], [8.978, 1.819, 15.414], [0.391, 2.7, 9.673], [1.863, 9.152, 7.135], [10.144, 7.732, 7.916], [6.03, 9.548, 5.424], [9.42, 3.087, 6.175], [0.948, 4.583, 7.129], [9.185, 1.55, 6.734], [3.348, 5.159, 8.312], [5.934, 6.687, 10.387], [7.209, 9.273, 7.76], [2.166, 7.961, 6.021], [7.945, 9.802, 12.281], [10.366, 8.624, 9.248], [4.994, 5.216, 17.034], [1.078, 0.036, 7.496], [4.611, 9.432, 7.604], [5.838, 8.989, 8.558], [5.655, 7.423, 8.947], [8.184, 7.228, 18.639], [7.757, 5.097, 17.079], [1.554, 5.239, 24.454], [1.266, 8.103, 15.319], [8.188, 8.68, 20.619], [3.993, 1.73, 24.504], [7.491, 10.617, 17.046], [5.68, 5.185, 20.811], [1.589, 3.493, 22.498], [8.401, 1.715, 20.61], [1.553, 1.739, 24.451], [6.806, 8.734, 24.455], [10.456, 5.299, 16.73], [5.43, 5.234, 22.981], [0.182, 5.236, 22.979], [8.099, 6.982, 24.079], [0.422, 5.218, 20.907], [7.189, 3.526, 20.363], [5.212, 7.068, 19.038], [1.576, 6.882, 20.408], [0.418, 3.55, 18.842], [3.996, 5.232, 24.505], [5.43, 1.732, 22.982], [9.243, 1.735, 24.507], [1.609, 10.81, 15.99], [1.591, 10.484, 22.497], [2.846, 8.789, 17.727], [9.246, 5.234, 24.504], [9.819, 8.919, 17.223], [0.717, 10.425, 18.725], [9.562, 3.487, 22.689], [3.213, 5.434, 15.168], [8.548, 10.412, 18.864], [8.097, 10.482, 24.08], [9.567, 10.487, 22.691], [4.314, 3.482, 22.691], [7.174, 10.508, 20.465], [3.434, 3.17, 19.426], [6.84, 6.985, 22.495], [9.565, 6.985, 22.685], [2.386, 2.019, 14.134], [4.324, 5.13, 19.014], [3.6, 10.837, 19.875], [9.314, 5.199, 18.417], [8.096, 3.484, 24.082], [4.315, 10.481, 22.689], [6.842, 10.479, 22.498], [6.805, 5.236, 24.451], [1.555, 8.733, 24.448], [1.783, 10.322, 20.398], [1.591, 6.981, 22.492], [4.806, 1.746, 18.853], [2.815, 8.878, 12.75], [4.316, 6.982, 22.688], [0.179, 1.738, 22.981], [5.82, 1.772, 20.745], [6.534, 1.838, 17.319], [5.66, 8.809, 20.867], [9.798, 1.796, 19.005], [1.698, 3.665, 20.354], [9.247, 8.732, 24.501], [0.768, 1.718, 20.715], [0.182, 8.733, 22.976], [5.434, 8.732, 22.982], [2.846, 6.981, 24.077], [2.845, 3.484, 24.08], [3.995, 8.731, 24.505], [6.864, 6.978, 20.325], [2.847, 10.481, 24.079], [6.839, 3.483, 22.498], [6.802, 1.733, 24.451], [4.386, 8.96, 19.116], [2.86, 8.471, 20.369], [1.312, 8.238, 13.426], [10.178, 1.934, 14.356], [9.501, 8.519, 19.098], [2.285, 3.022, 16.553], [0.325, 8.739, 20.783], [8.217, 7.476, 13.672], [8.817, 5.479, 14.653], [0.189, 6.962, 18.931], [1.265, 9.335, 16.865], [1.803, 4.736, 16.324], [0.828, 4.236, 14.498], [4.893, 2.726, 15.602], [6.474, 3.766, 16.564], [8.48, 3.344, 18.785], [8.156, 5.34, 20.287], [3.501, 1.515, 15.621], [0.868, 6.619, 12.578], [9.416, 1.54, 16.986], [6.068, 5.073, 14.945], [8.035, 11.024, 15.191], [2.929, 5.43, 20.506], [4.742, 10.18, 11.821], [5.852, 3.674, 18.694], [0.976, 2.784, 12.187], [2.553, 5.498, 17.933]]}, "run_times": ["melt and quench of 2 cells with the learned potential PET-MAD, 64 runs (170 atoms): 2,543 to 5,488 s each on 4 vCPUs (AMD EPYC, Intel Xeon).", "r²SCAN relaxation, 128 runs (170 atoms): 110 to 845 s each on 16 vCPUs (AMD EPYC, Intel Xeon).", "HSE06 single point, 4 runs (170 atoms): 463 to 545 s each on 16 vCPUs (AMD EPYC)."]}